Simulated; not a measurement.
{"series": "A surface atom desorbs with its end groups (the surface: Si₀.₅Ge₀.₅(100)-(2×1), with one X on each dimer atom; the site: atom 55, (*Si)₂SiX₂; the atom's end groups: X₂; the atom's bonds to the solid: 2; the earlier steps: 1 × X₂; what leaves with it: X₂)", "what_changes": "the halogen X", "about": "These values are gathered from the members' own records, and the series may have further members that aren't given here. A pair of members is compared in the methods that have both. The methods disagree on it if two put it in opposite orders, each by more than any stated margin, and it's otherwise too close to tell if one is within that margin. Signs are counted likewise. A percentage is null where the mean size is within the margin. Agreement between methods doesn't show that they're right.", "quantities": [{"quantity": "the reaction energy, in eV", "methods_and_checks": ["Plane-wave PAW DFT on slabs in VASP 6.6.1, with no zero-point terms. A learned potential proposed the structures, r²SCAN+rVV10 converged them, and any other method is a single point on those. Against seven measured activation energies of eliminations from silanes, halodisilanes and germanes in the gas, r²SCAN+rVV10 with zero-point terms was off by 0.18 eV on average (8%), and missed our mark on the changes between like reactions (0.28 eV off, or about 100% of their mean size). On those molecules ωB97M-V (7%) and CCSD(T) (5%) met our marks. Taking SiF₂, SiCl₂, GeCl₂ or GeBr₂ out of a whole dimer on a perfect (100) terrace needed about twice the energy that their measured desorption temperatures imply (2.1 eV or 93% more, for an assumed prefactor of 10¹⁴ per second), which missed our mark, so a real face probably loses them by another route. These checks, and any counts of repeated searches, are from calculations in our DFT code, another code. The quickest 26 of 28 steps that were searched afresh in both codes had the same sort of outcome, though in one a search found only a part of the path. Their r²SCAN+rVV10 barriers and other energies differed by a mean 0.018 eV (under 2%), and by at most 0.05 eV but for two reaction energies (0.13 and 0.28 eV), whose searches probably found different products. The other 2 weren't compared. RPBE has no dispersion term, so can put a state that dispersion binds, as it does a large adsorbed molecule, far too high. The methods' agreement is therefore also counted without it."], "members": [{"member": "F", "note": "Its own record lists a doubt.", "r²SCAN+rVV10": 3.37, "HSE06-D3(BJ)": 3.34, "rev-vdW-DF2": 2.64, "RPBE": 1.93}, {"member": "Cl", "note": "Its own record lists a doubt. Its layer is crowded, and the value includes that strain or its relief.", "r²SCAN+rVV10": 2.03, "HSE06-D3(BJ)": 2.22, "rev-vdW-DF2": 1.64, "RPBE": 0.16}], "agreement": {"margin": 0.03, "all methods but RPBE": {"on_each_member's_sign": {"agree": 2, "disagree": 0}, "on_each_pair's_order": {"agree": 1, "disagree": 0}}, "all methods": {"on_each_member's_sign": {"agree": 2, "disagree": 0}, "on_each_pair's_order": {"agree": 1, "disagree": 0}}, "HSE06-D3(BJ) against r²SCAN+rVV10": {"on_each_member's_sign": {"agree": 2, "disagree": 0}, "on_each_pair's_order": {"agree": 1, "disagree": 0}, "mean_difference": 0.08, "mean_absolute_difference_as_percent_of_the_mean_size": 4.1, "mean_absolute_difference_in_changes_between_members_as_percent_of_their_mean_size": 16.4}, "rev-vdW-DF2 against r²SCAN+rVV10": {"on_each_member's_sign": {"agree": 2, "disagree": 0}, "on_each_pair's_order": {"agree": 1, "disagree": 0}, "mean_difference": -0.56, "mean_absolute_difference_as_percent_of_the_mean_size": 20.7, "mean_absolute_difference_in_changes_between_members_as_percent_of_their_mean_size": 25.4}, "RPBE against r²SCAN+rVV10": {"on_each_member's_sign": {"agree": 2, "disagree": 0}, "on_each_pair's_order": {"agree": 1, "disagree": 0}, "mean_difference": -1.66, "mean_absolute_difference_as_percent_of_the_mean_size": 61.3, "mean_absolute_difference_in_changes_between_members_as_percent_of_their_mean_size": 32.1}}}]}